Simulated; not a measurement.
{"material": "amorphous Al₆₄Y₁₈Si₁₁Ti₇ oxide", "family": "amorphous high-κ oxides", "design": {"base": "Al", "second": "Si", "second_percent": 11, "third": "Ti", "third_percent": 7, "fourth": "Y", "fourth_percent": 18, "nitrogen": 0}, "nominal_atomic_percent": {"Al": 24.71, "O": 61.39, "Si": 4.25, "Ti": 2.7, "Y": 6.95}, "method": "The learned potential PET-MAD-S 1.6 cooled 6 melts of about 101 atoms (starting temperature 3100 to 3800 K) at 69 to 84 K/ps, with its pressure corrected to DFT's, to 45% of their starting temperature, and then to 300 K in a few ps. r²SCAN+rVV10 then relaxed each glass's atoms and volume at 0 K. Springs kept the hot anions from pairing. So fast a quench leaves more disorder than a real glass has, and the composition may really crystallise or unmix. VASP then calculated the cells in r²SCAN+rVV10 at one k-point, without spin. A cell counts as relaxed if no force is over 0.15 eV/Å. A learned potential proposes how the ions follow a strain or a field, and directions in which it slides are pinned. That can leave one cell's modulus a fifth too high. The moduli are Voigt's averages, an upper bound. Neighbours are counted within 1.32 times the cation's usual distance to its three nearest anions, and their means are over the cations. The mean bond length averages each kind of bond's median. The formation energy is from the elements' crystals and molecules, whose runs had their own cutoff and k-meshes, with no correction. The electrons' responses are plain r²SCAN's. The spectrum is of independent electrons on a finer mesh, with the empty bands raised by HSE06's shift. Tauc's line is fitted where α is 30,000 to 100,000 per cm, and no gap is given where it ends well below the cells' lowest transitions. The index is at 633 nm, from ε∞ in a finite field, with that spectrum's dispersion.", "check_against_measurements": {"summary": "Against measurements on dense films and bulk glasses of oxides and oxynitrides, this method's mean error, and its root-mean-square error in a change, were: density 1% low and 5% (45 cases); Young's modulus 18% low and 21% (29 cases); index 1% high and 3% (34 cases); dielectric constant κ 3% low and 37% (76 cases); Tauc gap 13% low and 23% (31 cases, and 1 with no value). Over amorphous materials of all sorts, they were 1% high and 2% for 50 bond lengths, and 1% high and 13% for 53 coordination numbers. No formation energy or thermal conductivity was compared.", "properties": {"density": {"bar": "met", "least_change_taken_as_resolved": "12%"}, "Young's modulus": {"bar": "missed, with an error in a change of 21% (23% among films), against a bar of 11% and 64% for predicting no change", "least_change_taken_as_resolved": "26%"}, "refractive index": {"bar": "missed, with an error in a change of 4.1% among films, against a bar of 3.5% and 19% for predicting no change", "least_change_taken_as_resolved": "7%"}, "dielectric constant κ": {"bar": "missed, with an error in a change of 37% (45% among films), against a bar of 15% and 90% for predicting no change", "least_change_taken_as_resolved": "57%"}, "Tauc gap": {"bar": "missed, with an error in a change of 23%, against a bar of 9% and 39% for predicting no change", "least_change_taken_as_resolved": "26%"}, "mean bond length": {"bar": "missed, with an error in a change of 2.7% among films, against a bar of 2% and 22% for predicting no change", "least_change_taken_as_resolved": "4%"}, "mean coordination number": {"bar": "missed, with an error in a change of 13% (15% among films), against a bar of 10% and 69% for predicting no change", "least_change_taken_as_resolved": "17%"}}}, "density_g_per_cm3": {"mean": 3.586, "standard_error": 0.034, "cells": 6}, "youngs_modulus_gpa": {"mean": 126.908, "standard_error": 5.151, "cells": 6}, "refractive_index": {"mean": 1.76, "standard_error": 0.009, "cells": 4}, "static_dielectric_constant": {"mean": 10.777, "standard_error": 0.293, "cells": 4}, "tauc_gap_ev": {"mean": 4.831, "standard_error": 0.36, "cells": 4}, "mean_coordination": {"mean": 4.919, "standard_error": 0.053, "cells": 6}, "mean_bond_length_angstrom": {"mean": 1.922, "standard_error": 0.009, "cells": 6}, "formation_energy_ev_per_atom": {"mean": -3.329, "standard_error": 0.005, "cells": 6}, "reuss_lower_bound_on_youngs_modulus_gpa": 116.711, "neighbours": {"Al": {"O": {"number": 4.573, "median_distance_angstrom": 1.803}}, "O": {"Al": {"number": 1.844, "median_distance_angstrom": 1.803}, "Si": {"number": 0.28, "median_distance_angstrom": 1.632}, "Ti": {"number": 0.22, "median_distance_angstrom": 1.907}, "Y": {"number": 0.75, "median_distance_angstrom": 2.327}}, "Si": {"O": {"number": 4.0, "median_distance_angstrom": 1.632}}, "Ti": {"O": {"number": 5.125, "median_distance_angstrom": 1.907}}, "Y": {"O": {"number": 6.643, "median_distance_angstrom": 2.327}}}, "spectrum": {"note": "Near and below the gap it includes the defect states that so fast a quench leaves.", "photon_energy_ev": [3.8, 4.3, 4.8, 5.3, 5.8, 6.3, 6.8, 7.3, 7.8], "epsilon_2": [0.0, 0.001, 0.016, 0.11, 0.321, 0.752, 0.833, 1.014, 1.408]}, "notes_on_the_results": {"remarks": ["HSE06's highest filled and lowest empty levels at Γ, which may be a defect's, lie 4.99, 4.44, 5.49, 4.44 eV apart in the cells. It puts the six levels on each side of the gap 1.31 eV further apart, on average, than r²SCAN does.", "Tauc's line is fitted to the cells' mean r²SCAN spectrum of independent electrons, raised by that much, where α is 30,000 to 100,000 cm⁻¹. α first reaches 10,000 cm⁻¹ at 5.15 eV and 100,000 cm⁻¹ at 6.20 eV.", "The cells' own indices are 1.745, 1.775, 1.745, 1.776, and those cells' mean density is 3.550 g/cm³."]}, "run_times": ["melt and quench on the learned potential PET-MAD-S 1.6 (with VASP's single points, to correct its pressure), 6 runs (101 atoms): 3,012 to 7,592 s each on 4 vCPUs (AMD EPYC, Intel Xeon).", "r²SCAN+rVV10 relaxation in VASP, 6 runs (101 atoms): 263 to 1,349 s each on 16 vCPUs (AMD EPYC, Intel Xeon).", "r²SCAN response to a field in VASP, 4 runs (101 atoms): 746 to 1,337 s each on 16 vCPUs (AMD EPYC, Intel Xeon).", "r²SCAN+rVV10 force constants in VASP, 4 runs (101 atoms): 400 to 896 s each on 16 vCPUs (AMD EPYC, Intel Xeon).", "r²SCAN+rVV10 elastic constants in VASP, 6 runs (101 atoms): 685 to 1,160 s each on 16 vCPUs (AMD EPYC).", "HSE06 levels in VASP, 4 runs (101 atoms): 110 to 180 s each on 16 vCPUs (AMD EPYC, Intel Xeon).", "r²SCAN optical spectrum in VASP, 4 runs (101 atoms): 533 to 979 s each on 16 vCPUs (AMD EPYC)."]}